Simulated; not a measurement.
{"formula": "BaNiRh2", "space_group": "R3m", "property": "relaxed structure and formation energy", "method": {"name": "r²SCAN", "program": "dft", "known_error": "On magnetic metals in our tests, it missed measured formation enthalpies by 0.08 eV per atom and volumes by 2% on average. Its competing phases and elements may have used any of our builds. Put on one zero, their energies agreed within 0.13 meV per atom in nine of ten, but about one magnetic run in fifty ended in another state."}, "notes": ["A learned potential took the relaxation's first steps, and DFT finished it. No distortion of lower symmetry was looked for, except any that an order of spins or orbitals brings, so the crystal may be unstable against one.", "In our tests the cohesive energies of 22 transition metals missed by 0.4 eV per atom on average, and a compound carries its elements' errors in proportion.", "The states at the Fermi level are averaged over about 0.1 eV.", "A label such as Rh1 counts that element's sites, in the structure's order.", "The formation energy is relative to bcc Ba, ferromagnetic fcc Ni and fcc Rh.", "Our list of phases has no other structure of this formula, so none was compared.", "The calculation leaves out spin–orbit coupling, which is strong on Rh, and can change or remove the moments, and with them the order and any gap.", "r²SCAN can give a metal moments that are too large, or that the real one lacks, and can choose the wrong order."], "caution": "Some of these results are doubtful; see the notes after them.", "structure": {"cell": {"a": 4.328, "c": 16.472}, "sites": [["Ba", "3a", 0, 0, 0], ["Ni", "3a", 0, 0, 0.1809], ["Rh", "3a", 0, 0, 0.497], ["Rh", "3a", 0, 0, 0.8175]], "relaxed_in": "r²SCAN", "before_relaxation": {"source": "a calculated one from the Alexandria database", "space_group": "R3m", "cell": {"a": 4.378, "c": 16.598}, "sites": [["Ba", "3a", 0, 0, 0], ["Ni", "3a", 0, 0, 0.1826], ["Rh", "3a", 0, 0, 0.4978], ["Rh", "3a", 0, 0, 0.8155]]}}, "values": {"formation_energy_eV_per_atom": -0.094, "energy_above_hull_meV_per_atom": 52, "cohesive_energy_eV_per_atom": 4.49, "band_gap_eV": 0.0, "states_at_fermi_level_per_eV_per_atom": 0.93, "unenhanced_sommerfeld_coefficient_mJ_per_K2_per_mol_of_atoms": 2.18, "density_g_per_cm3": 7.49, "volume_Å3_per_atom": 22.27, "magnetic_order": "antiferromagnetic", "kind_of_order_is_decided_in_this_method": false, "net_moment_μB_per_formula_unit": 0.0, "dimensions_of_bonding": 3, "is_polar": true, "nearest_neighbours_Å": {"Rh–Rh": 2.51, "Ni–Rh": 2.52, "Ba–Ni": 2.98}, "neighbours": {"Ba": "4 Ni (1 at 2.98 and 3 at 3.54 Å) and 10 Rh (1 at 3.01 and 9 at 3.52 to 3.75 Å)", "Ni": "6 Rh (3 at 2.52 and 3 at 2.55 Å) and 4 Ba (1 at 2.98 and 3 at 3.54 Å)", "Rh1": "3 Rh at 2.51 Å, 3 Ni at 2.52 Å and 6 Ba (3 at 3.68 and 3 at 3.75 Å) [distorted icosahedron]", "Rh2": "3 Rh at 2.51 Å, 3 Ni at 2.55 Å and 4 Ba (1 at 3.01 and 3 at 3.52 Å)"}, "lowest_mixture_of_other_formulas": [{"formula": "BaRh2", "space_group": "P4_332", "share_of_atoms": 0.75, "formation_energy_eV_per_atom": -0.195, "structure_is_from": "our own calculations"}, {"formula": "Ni", "share_of_atoms": 0.25}], "energy_above_that_mixture_meV_per_atom": 52}, "notes_on_the_results": {"notes": ["The hull is built from a list of measured and predicted phases of these elements, in the same method. Most of those were relaxed by a learned potential and then loosely by DFT, which in a few left the potential's cell as it was. Where a further search of such a phase's structure and magnetic order ended lower and lowers the hull, that result counts.", "The magnetic order is undecided, since the lowest states are too close to rank with confidence."]}, "run_times": {"relaxation_and_ground_state": ["The learned potential PET-OMat, first guess at the structure, which DFT may not use (4 atoms): 11 s on 4 vCPUs (AMD EPYC).", "r²SCAN single point, 12 runs: from 11 s (4 atoms, 108 k-points, spin-polarised) to 26 s (8 atoms, 392 k-points, spin-polarised, light settings) on 4 vCPUs (AMD EPYC), summing to 3.6 min.", "r²SCAN single point, 9 runs (spin-polarised): from 13 s (8 atoms, 350 k-points, light settings) to 30 s (16 atoms, 196 k-points, light settings) on 16 vCPUs (AMD EPYC), summing to 2.7 min.", "r²SCAN relaxation, 2 runs (4 atoms, 500 k-points, spin-polarised, 5 steps): 29 to 42 s each on 4 vCPUs (AMD EPYC).", "r²SCAN relaxation, 2 runs (4 atoms, spin-polarised): 26 s (2,560 k-points, 4 steps) and 29 s (2,704 k-points, 5 steps) on 16 vCPUs (AMD EPYC).", "r²SCAN single point with band energies (8 atoms, 1,352 k-points, bands at 144 k-points, spin-polarised): 47 s on 16 vCPUs (AMD EPYC).", "Together these used 91 vCPU-minutes."]}}